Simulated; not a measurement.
{"formula": "NiCu3", "space_group": "Fm-3m", "property": "optical response and colour of a metal", "method": {"name": "r²SCAN", "program": "dft", "known_error": "In our tests on 21 metals, its reflectance near 633 nm missed the measured one by 4 percentage points in the median, but by 19 to 28 in copper, TiN and AuAl₂, and in an earlier test by 38 in VN."}, "notes": ["The spectrum is that of independent particles, without local fields or spin–orbit coupling. The free electrons' damping isn't calculated, but taken as 0.1 eV. The transitions between bands are smeared by 0.1 eV, and their lifetimes, which would smooth peaks and dips, are left out.", "A reflectance is a flat surface's at normal incidence, and the colour is that of its mirror reflection in daylight. They and ε are means over polarisations. The film is free-standing and has that mean ε, and the sunlight is AM1.5G. The sphere is far smaller than the wavelength, and a value for a range is a mean over photon energy.", "r²SCAN puts the filled d bands of Cu too high, so any transitions from them begin too low, in a true metal by some tenths of an eV.", "The lowest plasmon is taken as the first energy at which ε₁ rises through zero with an ε₂ under 2, or under 5 if that zero is sharp."], "structure": {"cell": {"a": 5.631}, "sites": [["Ni", "4a", 0, 0, 0], ["Cu", "4b", 0.5, 0.5, 0.5], ["Cu", "8c", 0.25, 0.25, 0.25]], "relaxed_in": "r²SCAN", "starting_structure": "a calculated one from the Open Quantum Materials Database"}, "values": {"unscreened_plasma_energy_of_free_electrons_eV": 6.17, "lowest_plasmon_eV": null, "interband_onset_eV": null, "reflectance_percent": {"450 nm": 60, "550 nm": 65, "633 nm": 66, "650 nm": 67}, "permittivity_at_633_nm": {"ε1": -11, "ε2": 18}, "interband_ε2": {"0.5 eV": 45, "0.75 eV": 26, "1 eV": 28, "1.25 eV": 31, "1.5 eV": 23, "2 eV": 17, "3 eV": 8.4, "5 eV": 5.3}, "plasmonic_quality_−ε1/ε2_at_633_nm": 0.63, "colour_CIELAB": {"L*": 84, "a*": 0, "b*": 4, "C*": 4}, "sunlight_absorbed_by_an_opaque_piece_percent": 30, "daylight_through_a_10_nm_film_percent": 27, "absorption_of_a_small_sphere_in_water_um2_per_um3": {"400 to 700 nm": 20, "700 to 1350 nm": 4.4}, "mean_interband_ε2_from_800_to_2500_nm": 29}, "ground_state": {"method": "r²SCAN", "program": "dft", "energy_above_hull_meV_per_atom": 60, "magnetic_order": "none"}, "notes_on_the_results": {"notes": ["The mean ε₁ first rises through zero at 4.66 eV, but with an ε₂ of 3.6 that is too damped to count as a plasmon. With such a loss a zero counts only if its width is under a fifth of its energy, and this one's width is 1.18 eV. The mean ε has no plasmon up to 24 eV.", "Up to 8 eV, the mean ε₂ of the transitions between bands has a local peak of 9.6 at 5.2 eV. It is already over 1 at 0.3 eV, the lowest energy that is looked at, so no onset is given.", "Between 0.5 and 5 eV, a small sphere of it in water absorbs with its most prominent peak at 4.31 eV, where its cross-section for each volume is 88 μm² per μm³ and ε is −1.6 + 4.4i. The sphere's plasmon needs ε₁ near −3.5 and a small ε₂.", "The remaining notes are on the crystal's structure and ground state.", "Another structure of this formula, one built by analogy with a form of PdCu₃, in space group P4/mmm, lies 35 meV per atom below the crystal."]}, "run_times": {"this_property": ["r²SCAN single point with independent-particle optics (4 atoms, 11×11×11 k-mesh, 60 bands, k·p interpolation between the k-points): 30 s on 4 vCPUs (AMD EPYC)."]}}